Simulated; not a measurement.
{"title": "H₂(g) → H* + H*, at the two atoms of one dimer (bare As and bare As) on GaAs(001)-β2(2×4)", "sort": "dissociative adsorption", "process": "epitaxy on GaAs from the vapour, or its doping, pretreatment or contamination", "equation": "H₂(g) → H* + H*", "surface": "GaAs(001)-β2(2×4): two As dimers on top and one in a trench. It is clean. The site is the two atoms of one dimer (As and As), which are bare. That dimer is a top one. In the equation, * marks a group on the surface.", "molecules": ["hydrogen"], "series": [{"series": "dissociative adsorption, as the reaction changes (crystal: GaAs; face: (001)-β2(2×4); cover of the other sites: none; at the two atoms of one dimer (bare As and bare As))", "what_changes": "the reaction", "here": "H₂(g) → H* + H*"}, {"series": "dissociative adsorption, as the face changes (reaction: H₂(g) → H* + H*; crystal: GaAs; cover of the other sites: none)", "what_changes": "the face", "here": "(001)-β2(2×4), at the two atoms of one dimer (bare As and bare As)"}, {"series": "dissociative adsorption, as the crystal changes (reaction: H₂(g) → H* + H*; face: (001)-β2(2×4); cover of the other sites: none; at the two atoms of one dimer (bare As and bare As))", "what_changes": "the crystal", "here": "GaAs"}], "method": {"slab": "The slab has 7 atomic layers, and was built at the bulk's r²SCAN+rVV10 lattice constants. Its lowest two layers are held, as is the underside's ending of H on three dangling bonds in four. The top's reconstruction and cover were chosen, and weren't tested against others. For this record DFT relaxed all but the 56 held atoms of the slab's 124 (Ga₄₄As₅₆H₂₄), in a periodic cell of 15.97 by 15.97 Å at 90° (2.55 nm²) that is 25 Å high.", "dft": "Plane-wave PAW DFT in our DFT code, with a cutoff of 510 eV (around which the plane waves fade out), the single k-point (0.25, 0.25), Gaussian smearing of 0.02 eV and a dipole correction. Each gas is one molecule in a box, at the same cutoff. Structures were converged on r²SCAN+rVV10's own forces, to 0.03 eV/Å unless a doubt says otherwise, by our optimiser, in which a learned potential only chooses the next point. Each energy is then a single point with a search for lower electronic states, magnetic ones included. The values in HSE06-D3(BJ), rev-vdW-DF2, RPBE and ωB97M-V are such single points on r²SCAN+rVV10's structures, and not those methods' own minima or saddles. RPBE has no dispersion term, so can put a state that dispersion binds, as it does a large adsorbed molecule, far too high.", "search": "Paths were searched with the potential PET-MAD (PET-MAD-S 1.6, learned from r²SCAN without spin), with D3(BJ) added. From 2 choices of reacting atoms it relaxed 99 poses with the bonds half made, tried to climb from 5 of them to saddles, and drove the bonds from 10 other starts, and found 15 paths, repeats included. One of the lowest paths was then tried in DFT. Each saddle has a negative curvature in DFT, and was followed down on both sides. A lower path, or another reaction altogether, may exist. Any barrier between the gas and the path's start wasn't searched for in DFT.", "zero_point_terms": "They are harmonic, from the vibrations of 8 atoms at and around the reacting bonds, with all the others held. Each is for r²SCAN+rVV10's own states, and needn't suit a method whose value is between others.", "warnings": "The optimiser's points go through the program's interface for dynamics, which can warn of a trajectory's energy whenever the search jumps to an unrelated structure. A real change of electronic state at a given structure shows against its single point, and is then listed as a doubt."}, "known_errors": ["This sort of step missed our check against measurements. Against 3 measured activation energies of hydrides' and HCl's sticking on Si(001) and Ge(001), with zero-point terms added and the lowest of our mechanisms for each, r²SCAN+rVV10 was off by 0.33 eV on average (98% of their mean size), and too low in each. On the same structures the error was 0.26 eV (77%) in HSE06-D3(BJ), 0.21 eV (62%) in rev-vdW-DF2, 0.19 eV (57%) in RPBE. An apparent activation energy of sticking is only a rough measure of the saddle's energy from the gas.", "In 94 random steps of this kind, a second search with two to four times the tries found a path more than 0.1 eV lower, or one with no barrier, in 6, where barriers averaged 1.0 eV. Six slower ones hadn't ended, and neither search can find a mechanism that wasn't among its routes.", "On our structures, mostly of non-metals, VASP's single points repeated 133 of r²SCAN+rVV10's barriers to 0.008 eV on average (1% of their mean size), and 159 reaction energies to 0.012 eV (1%). A finer k-mesh moved such values by under 0.01 eV on average (under 1%), and by 0.17 eV at most.", "Energies are electronic ones, extrapolated to no smearing, with no zero-point, thermal or entropy terms and no spin–orbit coupling. They hold for this slab and coverage, and the slab's size wasn't varied for this case."], "reacting_bonds": {"site_and_mechanism": "H goes to a surface As atom and H to the other", "bonds_to_form": ["H125–As4", "H126–As6"], "bonds_to_break": ["H125–H126"], "bonds_free_to_break_or_stay": ["As4–As6"]}, "outcome": "One saddle was found on the path.", "values": [{"quantity": "barrier", "definition": "The energy of the saddle less that of the adsorbed complex. The path itself starts 0.04 eV above the latter, and no barrier between those two was calculated.", "eV": {"r²SCAN+rVV10": 2.59, "HSE06-D3(BJ)": 2.66, "rev-vdW-DF2": 2.44, "RPBE": 2.46, "ωB97M-V": 3.08}, "agreement": "The slab's 4 methods with dispersion span 0.64 eV, or 25% of r²SCAN+rVV10's value.", "zero_point_term_to_add_eV": {"r²SCAN+rVV10": -0.06}}, {"quantity": "saddle's energy from the gas", "definition": "The energy of the saddle less that of the reactants apart. It's negative where the saddle lies below the gas's level.", "eV": {"r²SCAN+rVV10": 2.5, "HSE06-D3(BJ)": 2.54, "rev-vdW-DF2": 2.38, "RPBE": 2.51, "ωB97M-V": 2.97}, "agreement": "The slab's 4 methods with dispersion agree on the sign, and span 0.59 eV, or 24% of r²SCAN+rVV10's value. RPBE, without dispersion, has the same sign as r²SCAN+rVV10.", "zero_point_term_to_add_eV": {"r²SCAN+rVV10": 0.01}}, {"quantity": "reverse barrier", "definition": "The energy of the saddle less that of the path's end.", "eV": {"r²SCAN+rVV10": 1.48, "HSE06-D3(BJ)": 1.55, "rev-vdW-DF2": 1.35, "RPBE": 1.39, "ωB97M-V": 1.98}, "agreement": "The slab's 4 methods with dispersion span 0.63 eV, or 43% of r²SCAN+rVV10's value.", "zero_point_term_to_add_eV": {"r²SCAN+rVV10": -0.12}}, {"quantity": "largest rise", "definition": "Each method's own largest rise from one state to a later one, between the reactants and the products, among the states that it calculated. In r²SCAN+rVV10 it's from the adsorbed complex to the saddle.", "eV": {"r²SCAN+rVV10": 2.59, "HSE06-D3(BJ)": 2.66, "rev-vdW-DF2": 2.44, "RPBE": 2.51, "ωB97M-V": 3.08}, "agreement": "The slab's 4 methods with dispersion span 0.64 eV, or 25% of r²SCAN+rVV10's value.", "zero_point_term_to_add_eV": {"r²SCAN+rVV10": -0.06}}, {"quantity": "adsorption energy", "definition": "The energy of the adsorbed complex less that of the reactants apart. It's negative where the gas binds, before it reacts. Only places near the reacting sites were searched.", "eV": {"r²SCAN+rVV10": -0.08, "HSE06-D3(BJ)": -0.12, "rev-vdW-DF2": -0.06, "RPBE": 0.06, "ωB97M-V": -0.12}, "agreement": "The slab's 4 methods with dispersion agree on the sign, and span 0.06 eV. RPBE, without dispersion, has the opposite sign to r²SCAN+rVV10.", "zero_point_term_to_add_eV": {"r²SCAN+rVV10": 0.06}}, {"quantity": "reaction energy", "definition": "The energy of the path's end less that of the reactants apart. It's negative where the step releases energy. The product is the minimum in which this path ends, and may not be the lowest.", "eV": {"r²SCAN+rVV10": 1.02, "HSE06-D3(BJ)": 0.99, "rev-vdW-DF2": 1.03, "RPBE": 1.12, "ωB97M-V": 0.99}, "agreement": "The slab's 4 methods with dispersion agree on the sign, and span 0.04 eV, or 4% of r²SCAN+rVV10's value. RPBE, without dispersion, has the same sign as r²SCAN+rVV10.", "zero_point_term_to_add_eV": {"r²SCAN+rVV10": 0.12}}, {"quantity": "reaction energy to the lowest product found", "definition": "The same equation's energy, to the lowest product of a separate search over sites and conformers, which a learned potential proposed and DFT relaxed. No path to that product was calculated. This case's series take this value. Its route or site, before it relaxed: H goes to a surface As atom and H to the other. In it As4 is bonded to H125, Ga14 and Ga13; As6 is bonded to H126, Ga17 and Ga16; H125 is bonded to As4; H126 is bonded to As6.", "eV": {"r²SCAN+rVV10": -0.22, "HSE06-D3(BJ)": -0.29, "rev-vdW-DF2": -0.05, "RPBE": 0.12, "ωB97M-V": -0.42}, "agreement": "The slab's 4 methods with dispersion agree on the sign, and span 0.37 eV, or 168% of r²SCAN+rVV10's value. RPBE, without dispersion, has the opposite sign to r²SCAN+rVV10."}], "rate_constants": {"about": "log₁₀ of rates in s⁻¹ over one saddle at one site, by harmonic transition-state theory. Each takes its method's energies, and r²SCAN+rVV10's quantum vibrations of the atoms that the zero-point terms cover, with those under 50 cm⁻¹ raised to that. The spread is that of the methods with dispersion. It isn't the whole error, since tunnelling, other paths, anharmonic motion and the other atoms' entropy are left out. None is given where a barrier is too low for the theory, or from a molecule that the method binds by under 3kT. They haven't been checked against measurements, and aren't rates of growth or etching.", "tables": [{"of": "From the gas over the saddle. It's for a free site and an ideal gas at 1 Torr, and holds while adsorbed molecules mostly desorb again. None is given where they would mostly fill the site.", "rates": [{"celsius": 400, "log10_per_second": {"r²SCAN+rVV10": -14.0, "HSE06-D3(BJ)": -14.3, "rev-vdW-DF2": -13.0, "RPBE": -14.0, "ωB97M-V": -17.4}, "spread_in_decades": 4.4}, {"celsius": 550, "log10_per_second": {"r²SCAN+rVV10": -10.6, "HSE06-D3(BJ)": -10.8, "rev-vdW-DF2": -9.8, "RPBE": -10.6, "ωB97M-V": -13.4}, "spread_in_decades": 3.6}, {"celsius": 700, "log10_per_second": {"r²SCAN+rVV10": -8.2, "HSE06-D3(BJ)": -8.4, "rev-vdW-DF2": -7.6, "RPBE": -8.3, "ωB97M-V": -10.6}, "spread_in_decades": 3.0}]}, {"of": "Backwards from the path's end over the saddle.", "rates": [{"celsius": 400, "log10_per_second": {"r²SCAN+rVV10": 2.7, "HSE06-D3(BJ)": 2.2, "rev-vdW-DF2": 3.7, "RPBE": 3.4, "ωB97M-V": -1.0}, "spread_in_decades": 4.7}, {"celsius": 550, "log10_per_second": {"r²SCAN+rVV10": 4.6, "HSE06-D3(BJ)": 4.2, "rev-vdW-DF2": 5.5, "RPBE": 5.2, "ωB97M-V": 1.6}, "spread_in_decades": 3.9}, {"celsius": 700, "log10_per_second": {"r²SCAN+rVV10": 6.0, "HSE06-D3(BJ)": 5.6, "rev-vdW-DF2": 6.7, "RPBE": 6.4, "ωB97M-V": 3.4}, "spread_in_decades": 3.3}]}]}, "states": {"about": "All of these are r²SCAN+rVV10's, unless a key names another method. An atom's number is its place in the cell, and a bonded neighbour is any atom within about 1.3 times the sum of the covalent radii, which at a saddle can be a mere contact. Energies count from the surface before the step, with any arriving gas far away. An imaginary wavenumber is from DFT's curvature along a direction that the optimiser's model gave, so its size is a lower limit. Stiff vibrations are the harmonic ones above 1300 cm⁻¹, of the atoms around the reacting bonds alone. Bader's charges are left out where their basins were doubtful, and on a slab with covalent bonds between like atoms, where their signs can mislead. Löwdin's are on another scale, and are too positive by the electrons that their orbitals miss, as their mean shows. A slab's gap and edges are those of the whole thin slab at its k-points, surface states and underside included, so they aren't the material's own. Those points omit Γ, so they can overstate even the slab's gap, and serve only to compare states. Where a molecule has no bound empty level, its LUMO is a state of its box. The dipole is the whole cell's, and is positive where its positive end is on top.", "in_order": [{"state": "the surface before the step", "is": "a minimum", "lengths_Å": {"As4–As6": 2.51}, "bonded_neighbours_Å": {"As4": "Ga14 2.39, Ga13 2.52, As6 2.51", "As6": "Ga17 2.39, Ga16 2.52, As4 2.51"}, "loewdin_charges_e": {"As4": -0.03, "As6": -0.03, "mean of all atoms": 0.03}, "gap_eV": {"r²SCAN+rVV10": 1.57, "HSE06-D3(BJ)": 2.01}, "band_edges_from_the_vacuum_eV": {"r²SCAN+rVV10": {"highest_filled": -5.35, "lowest_empty": -3.77}, "HSE06-D3(BJ)": {"highest_filled": -5.56, "lowest_empty": -3.55}}, "dipole_e_Å": -0.84}, {"state": "the arriving gas", "is": "a molecule of H₂", "lengths_Å": {"H125–H126": 0.74}, "stiff_vibrations_per_cm": [4431], "bonded_neighbours_Å": {"H125": "H126 0.74", "H126": "H125 0.74"}, "loewdin_charges_e": {"H125": 0.04, "H126": 0.04, "mean of all atoms": 0.04}, "homo_lumo_gap_eV": {"r²SCAN+rVV10": 10.91, "HSE06-D3(BJ)": 11.48}}, {"state": "the adsorbed complex", "is": "a minimum off the path, the lowest that was found with the gas whole, which may lie at another site", "energy_eV": -0.08, "lengths_Å": {"H125–H126": 0.75, "H125–Ga17": 2.81, "H126–Ga17": 2.94}, "stiff_vibrations_per_cm": [4322], "bonded_neighbours_Å": {"Ga17": "As6 2.39, As31 2.41, As35 2.46", "H125": "H126 0.75", "H126": "H125 0.75"}, "loewdin_charges_e": {"Ga17": 0.22, "H125": 0.04, "H126": 0.04, "mean of all atoms": 0.03}, "gap_eV": {"r²SCAN+rVV10": 1.58, "HSE06-D3(BJ)": 2.02}, "dipole_e_Å": -0.82}, {"state": "the path's start", "is": "a minimum", "energy_eV": -0.05, "lengths_Å": {"H125–As4": 3.93, "H126–As6": 3.89, "H125–H126": 0.74, "As4–As6": 2.51}}, {"state": "the saddle", "is": "a saddle", "energy_eV": 2.5, "lengths_Å": {"H125–As4": 1.72, "H126–As6": 1.66, "H125–H126": 1.25, "As4–As6": 2.49}, "angles_deg": {"H126–H125–As4": 103, "As6–As4–H125": 71, "H125–H126–As6": 120, "As4–As6–H126": 65}, "imaginary_wavenumber_per_cm": 1400, "stiff_vibrations_per_cm": [1501], "bonded_neighbours_Å": {"As4": "H125 1.72, Ga14 2.44, Ga13 2.96, As6 2.49", "As6": "H126 1.66, Ga17 2.39, Ga16 2.55, As4 2.49", "H125": "As4 1.72", "H126": "As6 1.66"}, "loewdin_charges_e": {"As4": 0.09, "As6": 0.04, "H125": -0.05, "H126": 0.09, "mean of all atoms": 0.03}, "gap_eV": {"r²SCAN+rVV10": 1.36, "HSE06-D3(BJ)": 1.72}, "dipole_e_Å": -0.69}, {"state": "the path's end", "is": "a minimum", "energy_eV": 1.02, "lengths_Å": {"H125–As4": 1.53, "H126–As6": 1.51, "H125–H126": 3.38, "As4–As6": 2.47}, "stiff_vibrations_per_cm": [2129, 2196], "bonded_neighbours_Å": {"As4": "H125 1.53, As6 2.47, Ga14 2.54", "As6": "H126 1.51, Ga17 2.40, Ga16 2.58, As4 2.47", "H125": "As4 1.53", "H126": "As6 1.51"}, "loewdin_charges_e": {"As4": 0.03, "As6": 0.14, "H125": 0.02, "H126": 0.06, "mean of all atoms": 0.03}, "gap_eV": {"r²SCAN+rVV10": 1.42, "HSE06-D3(BJ)": 1.84}, "dipole_e_Å": -0.6, "other_bonds_since_the_reactants": "Ga13–Ga14 formed, and As4–Ga13 parted"}]}, "structures": {"about": "Positions in Å of the reacting groups and the atoms that hold them, with the vacuum along +z. The slab is periodic in its plane, so two bonded atoms may be printed a cell apart. The minima and saddles are r²SCAN+rVV10's.", "the path's start": "As4 8.02 6.72 15.61; As6 8.02 9.23 15.62; Ga13 6.07 6.19 14.10; Ga14 9.47 6.13 13.81; Ga16 6.08 9.78 14.11; Ga17 9.46 9.83 13.82; H125 11.88 7.27 16.09; H126 11.69 7.97 15.92", "the saddle": "As4 8.33 7.02 16.08; As6 8.06 9.41 15.44; Ga13 6.36 6.14 14.05; Ga14 9.14 6.14 13.95; Ga16 5.96 9.84 14.06; Ga17 9.64 9.89 13.70; H125 9.14 8.00 17.24; H126 8.80 9.15 16.91", "the path's end": "As4 9.12 7.40 16.37; As6 8.18 9.47 15.37; Ga13 6.37 6.06 13.92; Ga14 8.89 6.23 14.13; Ga16 5.99 9.77 14.03; Ga17 9.72 9.98 13.60; H125 10.53 7.96 16.25; H126 8.30 10.49 16.47"}, "run_times": ["relaxations with the learned potential PET-MAD and D3(BJ) (124 atoms): 31 s on 8 vCPUs (AMD EPYC).", "search for the step's paths with the learned potential PET-MAD and D3(BJ) (126 atoms): 509 s on 16 vCPUs (Intel Xeon).", "r²SCAN+rVV10 relaxation in our DFT code, with the learned potential PET-MAD choosing the steps, 6 runs (124 to 126 atoms): 69 to 546 s each on 16 vCPUs (AMD EPYC).", "r²SCAN+rVV10 single point in our DFT code, with a search for lower electronic states, 8 runs (124 to 126 atoms): 188 to 311 s each on 16 vCPUs (AMD EPYC, Intel Xeon, Intel Xeon 6975P-C).", "r²SCAN+rVV10 relaxation of a molecule in our DFT code, with the learned potential PET-MAD choosing the steps (2 atoms): 15 s on 8 vCPUs (AMD EPYC).", "r²SCAN+rVV10 single point of a molecule in our DFT code, with a search for lower electronic states (2 atoms): 18 s on 8 vCPUs (AMD EPYC).", "r²SCAN+rVV10 search for saddles and their ends in our DFT code, with the learned potential PET-MAD choosing the steps (126 atoms): 1,275 s on 16 vCPUs (AMD EPYC).", "search for the lowest product with the learned potential PET-MAD and D3(BJ) (126 atoms): 216 s on 16 vCPUs (Intel Xeon).", "rev-vdW-DF2 single point in our DFT code, with a search for lower electronic states, 2 runs (124 to 126 atoms): 120 to 305 s each on 16 vCPUs (AMD EPYC, AMD EPYC 9755).", "RPBE single point in our DFT code, with a search for lower electronic states, 2 runs (124 to 126 atoms): 113 to 152 s each on 16 vCPUs (AMD EPYC).", "a run of our DFT code that needed more memory, 4 runs (126 atoms): 655 to 1,339 s each on 16 vCPUs (AMD EPYC, AMD EPYC 9755, Intel Xeon).", "HSE06-D3(BJ) single point in our DFT code, with a search for lower electronic states (126 atoms): 44 s on one H100.", "ωB97M-V single point in our DFT code, with a search for lower electronic states, 2 runs (124 to 126 atoms): 102 to 108 s each on one H100.", "rev-vdW-DF2 single point of a molecule in our DFT code, with a search for lower electronic states (2 atoms): 9 s on 8 vCPUs (AMD EPYC).", "RPBE single point of a molecule in our DFT code, with a search for lower electronic states (2 atoms): 6 s on 8 vCPUs (AMD EPYC).", "HSE06-D3(BJ) single point of a molecule in our DFT code, with a search for lower electronic states (2 atoms): 9 s on 8 vCPUs (AMD EPYC).", "ωB97M-V single point of a molecule in our DFT code, with a search for lower electronic states (2 atoms): 22 s on 8 vCPUs (AMD EPYC).", "HSE06-D3(BJ) single point in our DFT code, with a search for lower electronic states (124 atoms): 36 s on one H200.", "rev-vdW-DF2 single points on 3 structures in our DFT code, with a search for lower electronic states (126 atoms): 1,128 s on 16 vCPUs (Intel Xeon).", "RPBE single points on 3 structures in our DFT code, with a search for lower electronic states (126 atoms): 988 s on 16 vCPUs (Intel Xeon).", "HSE06-D3(BJ) single points on 3 structures in our DFT code, with a search for lower electronic states (126 atoms): 108 s on one H100.", "ωB97M-V single points on 3 structures in our DFT code, with a search for lower electronic states (126 atoms): 318 s on one H100.", "r²SCAN+rVV10 force constants by finite differences in our DFT code, 4 runs (124 to 126 atoms): 1,060 to 3,692 s each on 16 vCPUs (AMD EPYC, Intel Xeon).", "r²SCAN+rVV10 force constants by finite differences in our DFT code (2 atoms): 22 s on 8 vCPUs (AMD EPYC)."]}